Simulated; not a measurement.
{"formula": "MnPt3O8", "space_group": "R-3m", "property": "effective masses", "method": {"name": "r²SCAN+rVV10 without spin–orbit coupling or phonons, as the bare bands' conductivity masses, averaged over each edge's carriers at 300 K", "program": "The DFT code and BoltzTraP2 26.3.1", "known_error": "We have no test on magnets or on bands as narrow as its holes', whose masses depend strongly on the functional, and whose real carriers often hop as small polarons."}, "notes": ["A carrier's mass is the harmonic mean over directions.", "The distance to the next band is the least at one k-point, among the states within 0.1 eV of the edge.", "The masses are averaged over magnetic domains.", "Spin–orbit coupling on its heavy atoms can change the masses markedly.", "The moments are held in their order, which a real crystal may have lost at 300 K. Another order, even of nearly the same energy, can halve or double a heavy mass.", "The remaining notes are on the crystal's structure and ground state.", "A non-collinear magnetic order, of which none was calculated, may be lower.", "Without a U, the gap in r²SCAN+rVV10 of a compound with moments on an open d shell can be several times too narrow.", "r²SCAN+rVV10 can choose the wrong magnetic order, or give one to a crystal that really has none."], "caution": "Some of these results are doubtful; see the notes after them.", "values": {"electron_mass_mₑ": 2.7, "electron_masses_by_direction_mₑ": {"in the ab plane": 2.7, "along c": 2.8}, "electron_density_of_states_mass_mₑ": 5.9, "effective_density_of_conduction_states_at_300_K_per_cm3": 3.6e+20, "distance_to_the_next_conduction_band_of_its_spin_eV": 0.02, "hole_mass_mₑ": 5.2, "hole_masses_by_direction_mₑ": {"in the ab plane": 3.8, "along c": 21}, "hole_density_of_states_mass_mₑ": 7.4, "effective_density_of_valence_states_at_300_K_per_cm3": 5e+20, "distance_to_the_next_valence_band_of_its_spin_eV": 0.07}, "structure": {"cell": {"a": 6.107, "c": 12.782}, "sites": [["Mn", "3a", 0, 0, 0], ["Pt", "9e", 0.5, 0, 0], ["O", "6c", 0, 0, 0.2579], ["O", "18h", 0.16, 0.84, 0.0729]], "relaxed_in": "r²SCAN+rVV10", "starting_structure": "a calculated one from the Alexandria database"}, "ground_state": {"method": "r²SCAN+rVV10", "program": "dft", "energy_above_hull_meV_per_atom": 108, "magnetic_order": "antiferromagnetic"}, "notes_on_the_results": {"notes": ["HSE06 puts a band edge in another valley, so the masses may differ from these.", "The gap of these bands, 1.60 eV, is well under HSE06's, 2.70, but HSE06 can overstate the gaps of such compounds, so either may be the nearer.", "The magnetic cell is twice as large as the crystal's primitive cell. That folds the bands, so the next band can be the same one, brought from another wavevector."]}, "run_times": {"this_property": ["r²SCAN+rVV10 single point with band energies, 6 runs (24 atoms, 200 k-points, spin-polarised): from 27 s (bands at 1 k-point) to 83 s (bands at 320 k-points) on 16 vCPUs (AMD EPYC), summing to 6.2 min.", "BoltzTraP2, band interpolation and Boltzmann transport (24 atoms, 20 bands, 584 irreducible k-points): 12 s on 4 vCPUs (AMD EPYC).", "Together these used 99 vCPU-minutes."]}}